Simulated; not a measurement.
{"formula": "NpH2Br6", "space_group": "Pnnm", "property": "band gap", "method": {"name": "HSE06, without phonons or spin–orbit coupling", "program": "dft", "known_error": "We have no test on such magnets, and in our tests on four magnetic dioxides of actinides HSE06 missed the measured gap by 0.3 eV on average."}, "notes": ["Whether the gap is direct is judged in the zone of the magnetic cell, which is twice as large as the crystal's primitive cell and folds its bands.", "Spin–orbit coupling, which is left out, splits a partly filled f shell, and may change this gap markedly.", "The remaining notes are on the crystal's structure and ground state.", "A partly filled 5f shell has several states in r²SCAN, and a calculation can end in one that is up to 0.1 eV per atom above the lowest, with another gap and another ranking of the magnetic orders.", "The ground state's moments on neptunium are the spins alone, without the orbital moments that spin–orbit coupling brings. The real moments on neptunium, and their order, may be quite different, or they may vanish.", "r²SCAN puts the filled 5f levels of neptunium too high and the empty ones too low, so the real gap may be much wider than r²SCAN's, as it was by 1.5 to 2 eV in our tests of three dioxides.", "r²SCAN+rVV10 can choose the wrong magnetic order, or give one to a crystal that really has none."], "caution": "The crystal's structure or ground state is in some doubt; see the notes after the results.", "structure": {"cell": {"a": 6.137, "b": 6.804, "c": 12.068}, "sites": [["Np", "2a", 0, 0, 0], ["H", "4f", 0, 0.5, 0.3387], ["Br", "4g", 0.2337, 0.3278, 0], ["Br", "8h", 0.2204, 0.3459, 0.3332]], "relaxed_in": "r²SCAN+rVV10", "starting_structure": "a calculated one from the Alexandria database"}, "values": {"band_gap_eV": 2.77, "gap_type": "direct", "least_direct_gap_eV": 2.77, "band_gap_with_spin_orbit_eV": null}, "ground_state": {"method": "r²SCAN+rVV10", "program": "dft", "energy_above_hull_meV_per_atom": 29, "band_gap_eV": 1.53, "band_gap_with_spin_orbit_eV": 1.4, "magnetic_order": "antiferromagnetic"}, "notes_on_the_results": {"notes": ["HSE06 with spin–orbit coupling isn't set up here for magnets. The change that the coupling makes in r²SCAN+rVV10 would leave a gap of 2.63 eV, but what it does to this partly filled shell there needn't hold in HSE06.", "The remaining notes are on the crystal's structure and ground state.", "The crystal's relaxation began in space group P2_1/c with 18 atoms in the primitive cell, and ended within 0.03 Å of the higher symmetry of space group Pnnm.", "Started from a learned potential's guess instead, DFT relaxes the crystal into another form, with space group P2_1/c and 28.07 Å³ per atom, which is 5 meV per atom lower.", "In its magnetic order, a distortion shifts atoms by up to 0.08 Å, which is averaged out in the structure that is given."]}, "run_times": {"this_property": ["HSE06 single point with band energies, 2 runs (36 atoms, 4 k-points, bands at 8 k-points, spin-polarised): 8.9 to 18 min each on 32 vCPUs.", "PBEsol+U single point, 2 runs (36 atoms, 4 k-points, spin-polarised): 43 s to 1.8 min each on 4 vCPUs (Intel Xeon).", "PBEsol+U search for the lowest filling of the orbitals (36 atoms, 4 k-points, spin-polarised, light settings): 11 min on 4 vCPUs (Intel Xeon).", "Together these used 15 vCPU-hours."]}}